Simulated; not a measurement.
{"formula": "C11H11FN2OS", "space_group": "P-1", "property": "orbital make-up of the electronic states", "method": {"name": "r²SCAN+rVV10, with Löwdin's projections of the states", "program": "our DFT code", "known_error": "In our tests on 61 crystals, our DFT code and VASP agreed within 0.05 eV on a centre and 1 point on a share nine times in ten, but another choice of orbitals often changes a share by 10 to 60% of itself, and typically moves a centre by 0.1 eV, or by 0.3 for an early metal's d and 0.7 for a metal's p."}, "notes": ["Our DFT code projects the states on free atoms' orbitals, made orthogonal by Löwdin's method, and our own script averages over energy, so counts and shares are approximate.", "A shell's centre is the mean energy of the middle 80% of its filled states, over all its element's atoms, and its marks are the means around their 10% and 90% points. Its count includes its share of the bonds, so a formally empty shell has one too.", "Energies are from the valence-band top, and states are counted down to −12 eV. A shell may have gaps between its marks, so its centre is a mean and needn't be a level. Weight in a distant band can pull a mark far out, and the centre too.", "The shares of the highest filled and the lowest empty state are means over any states that are degenerate with them. Those within 0.3 eV can differ, since a flatter band nearby can outweigh that state.", "The rest of the states lies in shells that aren't named, such as most elements' outer s, or in no orbital, as between the atoms.", "The remaining notes are on the crystal's structure and ground state.", "In a crystal of molecules, the gap in r²SCAN+rVV10 was typically 35 to 45% narrower than by G₀W₀ in our tests."], "caution": "Some of these results are doubtful; see the notes after them.", "values": {"filled_shells": {"C 2p": {"electrons_per_atom": 2.7, "centre_eV": -5.35, "lower_mark_eV": -9.6, "upper_mark_eV": -1.6}, "H 1s": {"electrons_per_atom": 0.7, "centre_eV": -5.87, "lower_mark_eV": -10.0, "upper_mark_eV": -3.0}, "O 2p": {"electrons_per_atom": 4.6, "centre_eV": -3.57, "lower_mark_eV": -6.8, "upper_mark_eV": -1.1}, "N 2p": {"electrons_per_atom": 3.5, "centre_eV": -5.87, "lower_mark_eV": -10.9, "upper_mark_eV": -1.0}, "S 3p": {"electrons_per_atom": 4.4, "centre_eV": -1.27, "lower_mark_eV": -4.9, "upper_mark_eV": 0.0}, "F 2p": {"electrons_per_atom": 5.2, "centre_eV": -6.16, "lower_mark_eV": -9.3, "upper_mark_eV": -3.4}}, "shares_within_0.3_eV_of_the_valence_band_top_percent": {"S 3p": 74, "C 2p": 13, "N 2p": 7, "O 2p": 2, "H 1s": 1, "F 2p": 1, "the rest": 2}, "shares_within_0.3_eV_of_the_conduction_band_bottom_percent": {"C 2p": 53, "O 2p": 14, "S 3p": 12, "N 2p": 11, "H 1s": 4, "the rest": 6}, "shares_of_the_highest_filled_state_percent": {"S 3p": 75, "C 2p": 15, "N 2p": 5, "O 2p": 2, "H 1s": 1, "the rest": 2}, "shares_of_the_lowest_empty_state_percent": {"C 2p": 56, "O 2p": 15, "S 3p": 11, "N 2p": 10, "H 1s": 3, "the rest": 5}}, "structure": {"cell": {"a": 6.263, "b": 8.791, "c": 10.723, "alpha": 112.39, "beta": 93.57, "gamma": 101.83}, "sites": [["C", "2i", 0.0335, 0.2167, 0.2963], ["C", "2i", 0.025, 0.207, 0.5194], ["C", "2i", 0.024, 0.9662, 0.8029], ["C", "2i", 0.0699, 0.7502, 0.3506], ["C", "2i", 0.0888, 0.7988, 0.032], ["C", "2i", 0.1374, 0.9665, 0.1264], ["C", "2i", 0.1241, 0.2993, 0.9901], ["C", "2i", 0.2371, 0.0692, 0.8286], ["C", "2i", 0.2544, 0.683, 0.5674], ["C", "2i", 0.2892, 0.2373, 0.9227], ["C", "2i", 0.3135, 0.7614, 0.3738], ["H", "2i", 0.0212, 0.3795, 0.7166], ["H", "2i", 0.0189, 0.7043, 0.7512], ["H", "2i", 0.0361, 0.8356, 0.3051], ["H", "2i", 0.2114, 0.7451, 0.9747], ["H", "2i", 0.2114, 0.2621, 0.3297], ["H", "2i", 0.3028, 0.047, 0.1454], ["H", "2i", 0.3638, 0.0187, 0.7736], ["H", "2i", 0.3741, 0.7026, 0.2784], ["H", "2i", 0.408, 0.8941, 0.4235], ["H", "2i", 0.4533, 0.3197, 0.9432], ["H", "2i", 0.4814, 0.6174, 0.4478], ["O", "2i", 0.1861, 0.1486, 0.5009], ["N", "2i", 0.0749, 0.7557, 0.5826], ["N", "2i", 0.352, 0.6725, 0.4593], ["S", "2i", 0.3491, 0.6135, 0.6818], ["F", "2i", 0.1736, 0.4631, 0.0816]], "relaxed_in": "r²SCAN+rVV10", "starting_structure": "a measured one from the Crystallography Open Database"}, "ground_state": {"method": "r²SCAN+rVV10", "program": "our DFT code", "energy_above_hull_meV_per_atom": 218, "magnetic_order": "none"}, "notes_on_the_results": {"notes": ["What a shell has below the lowest energy that is counted, as in the 2s bands of N, O and F, is left out, so its count can be short. That limit may run through a band here, so the marks and centres of H 1s and N 2p may depend on it.", "The remaining notes are on the crystal's structure and ground state.", "Its volume ends 8% smaller than in the measured structure from which it began. The calculation leaves out thermal and zero-point expansion."]}, "run_times": {"this_property": ["Our DFT code, r²SCAN+rVV10 single point with density of states (54 atoms, 48 k-points, 378-point k-mesh for the density of states): 83 s on 16 vCPUs (AMD EPYC)."]}}